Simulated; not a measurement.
{"formula": "TiNi5Zn2", "space_group": "I4/mmm", "property": "relaxed structure and formation energy", "method": {"name": "r²SCAN", "program": "dft", "known_error": "On alloys and other crystals with few anions or none in our tests, it missed measured formation enthalpies by 0.05 eV per atom and volumes by 1.5% on average. Its competing phases and elements may have used any of our builds. Put on one zero, their energies agreed within 0.13 meV per atom in nine of ten, but about one magnetic run in fifty ended in another state."}, "notes": ["A learned potential took the relaxation's first steps, and DFT finished it. No distortion of lower symmetry was looked for, except any that an order of spins or orbitals brings, so the crystal may be unstable against one.", "The hull is built from a list of measured and predicted phases of these elements, in the same method. Most of those were relaxed by a learned potential and then loosely by DFT, which in a few left the potential's cell as it was.", "In our tests the cohesive energies of 22 transition metals missed by 0.4 eV per atom on average, and a compound carries its elements' errors in proportion.", "The states at the Fermi level are averaged over about 0.1 eV.", "A label such as Ni1 counts that element's sites, in the structure's order.", "The formation energy is relative to ω-Ti (lower in r²SCAN than its usual form), ferromagnetic fcc Ni and hcp Zn.", "Our list of phases has no other structure of this formula, so none was compared."], "values": {"formation_energy_eV_per_atom": -0.328, "energy_above_hull_meV_per_atom": 32, "cohesive_energy_eV_per_atom": 4.19, "band_gap_eV": 0.0, "states_at_fermi_level_per_eV_per_atom": 0.65, "unenhanced_sommerfeld_coefficient_mJ_per_K2_per_mol_of_atoms": 1.53, "density_g_per_cm3": 8.52, "volume_Å3_per_atom": 11.51, "magnetic_order": "none", "dimensions_of_bonding": 3, "is_polar": false, "nearest_neighbours_Å": {"Ni–Zn": 2.49, "Ni–Ni": 2.52, "Ti–Ni": 2.52}, "neighbours": {"Ti": "12 Ni (8 at 2.52 and 4 at 2.59 Å) [cuboctahedron]", "Ni1": "8 Ni at 2.52 Å and 4 Ti at 2.59 Å [cuboctahedron]", "Ni2": "4 Zn (2 at 2.49 and 2 at 2.52 Å), 2 Ti at 2.52 Å and 6 Ni (2 at 2.52 and 4 at 2.59 Å) [cuboctahedron]", "Zn": "8 Ni (4 at 2.49 and 4 at 2.52 Å) and 4 Zn at 2.59 Å [cuboctahedron]"}, "shortest_distances_of_other_pairs_Å": {"Ti–Zn": 3.47, "Ti–Ti": 3.66}, "lowest_mixture_of_other_formulas": [{"formula": "TiNi3", "space_group": "P6_3/mmc", "share_of_atoms": 0.5, "formation_energy_eV_per_atom": -0.465, "structure_is_from": "the Materials Project"}, {"formula": "NiZn", "space_group": "P4/mmm", "share_of_atoms": 0.5, "formation_energy_eV_per_atom": -0.254, "structure_is_from": "the Materials Project"}], "energy_above_that_mixture_meV_per_atom": 32}, "structure": {"cell": {"a": 3.656, "c": 13.772}, "sites": [["Ti", "2a", 0, 0, 0], ["Ni", "2b", 0, 0, 0.5], ["Ni", "8g", 0, 0.5, 0.1255], ["Zn", "4e", 0, 0, 0.2519]], "relaxed_in": "r²SCAN", "before_relaxation": {"source": "a calculated one from the Alexandria database", "space_group": "I4/mmm", "cell": {"a": 3.696, "c": 13.998}, "sites": [["Ti", "2a", 0, 0, 0], ["Ni", "2b", 0, 0, 0.5], ["Ni", "8g", 0, 0.5, 0.1247], ["Zn", "4e", 0, 0, 0.2518]]}}, "notes_on_the_results": {"notes": ["The relaxed crystal is itself among the listed phases, one from Alexandria.", "No lower state came from starting with parallel or opposed spins."]}, "run_times": {"relaxation_and_ground_state": ["The learned potential PET-OMat, first guess at the structure, which DFT may not use (8 atoms): 12 s on 4 vCPUs (AMD EPYC).", "r²SCAN single point, 9 runs: from 7 s (8 atoms, 392 k-points, light settings) to 28 s (16 atoms, 196 k-points, spin-polarised, light settings) on 4 vCPUs (AMD EPYC), summing to 1.9 min.", "r²SCAN single point, 2 runs (16 atoms, spin-polarised, light settings): 13 s (200 k-points) and 26 s (288 k-points) on 16 vCPUs (AMD EPYC).", "r²SCAN relaxation (8 atoms, 400 k-points, 7 steps): 18 s on 4 vCPUs (AMD EPYC).", "r²SCAN single point with band energies (8 atoms, 512 k-points, bands at 223 k-points): 20 s on 4 vCPUs (AMD EPYC).", "Together these used 21 vCPU-minutes."]}}